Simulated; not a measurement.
{"formula": "La5In2", "space_group": "C2/c", "property": "relaxed structure and formation energy", "method": {"name": "r²SCAN", "program": "dft", "known_error": "On alloys and other crystals with few anions or none in our tests, it missed measured formation enthalpies by 0.05 eV per atom and volumes by 1.5% on average. Its competing phases and elements may have used any of our builds. Put on one zero, their energies agreed within 0.13 meV per atom in nine of ten, but about one magnetic run in fifty ended in another state."}, "notes": ["The hull is built from a list of measured and predicted phases of these elements, in the same method. Most of those were relaxed by a learned potential and then loosely by DFT, which in a few left the potential's cell as it was.", "The states at the Fermi level are averaged over about 0.1 eV.", "A label such as La1 counts that element's sites, in the structure's order.", "The formation energy is relative to double hcp La and tetragonal In."], "values": {"formation_energy_eV_per_atom": -0.393, "energy_above_hull_meV_per_atom": 43, "cohesive_energy_eV_per_atom": 3.89, "band_gap_eV": 0.0, "states_at_fermi_level_per_eV_per_atom": 1.04, "unenhanced_sommerfeld_coefficient_mJ_per_K2_per_mol_of_atoms": 2.45, "density_g_per_cm3": 6.54, "volume_Å3_per_atom": 33.54, "magnetic_order": "none", "dimensions_of_bonding": 3, "is_polar": false, "nearest_neighbours_Å": {"La–In": 3.31}, "neighbours": {"La1": "6 In (2 at 3.41, 2 at 3.61 and 2 at 3.78 Å) and 6 La (2 at 3.68, 2 at 3.69 and 2 at 3.82 Å)", "La2": "4 In at 3.31 to 3.48 Å and 9 La at 3.36 to 4.32 Å", "La3": "3 In (1 at 3.34, 1 at 3.59 and 1 at 3.72 Å) and 9 La at 3.36 to 4.14 Å [distorted anticuboctahedron]", "In": "10 La at 3.31 to 3.78 Å"}, "shortest_distances_of_other_pairs_Å": {"In–In": 4.0}, "lowest_mixture_of_other_formulas": [{"formula": "La3In", "space_group": "P6_3/mmc", "share_of_atoms": 0.714, "formation_energy_eV_per_atom": -0.392, "structure_is_by_analogy": true}, {"formula": "La5In3", "space_group": "I4/mcm", "share_of_atoms": 0.286, "formation_energy_eV_per_atom": -0.547, "structure_is_by_analogy": true}], "energy_above_that_mixture_meV_per_atom": 43}, "structure": {"cell": {"a": 16.736, "b": 6.025, "c": 9.397, "beta": 97.66}, "sites": [["La", "4e", 0, 0.2211, 0.25], ["La", "8f", 0.1207, 0.2169, 0.9487], ["La", "8f", 0.2241, 0.3645, 0.3245], ["In", "8f", 0.0843, 0.2959, 0.5971]], "relaxed_in": "r²SCAN", "before_relaxation": {"source": "a calculated one from the Alexandria database", "space_group": "C2/c", "cell": {"a": 16.466, "b": 6.064, "c": 9.361, "beta": 97.46}, "sites": [["La", "4e", 0, 0.217, 0.25], ["La", "8f", 0.1266, 0.2088, 0.953], ["La", "8f", 0.2233, 0.3549, 0.3227], ["In", "8f", 0.0807, 0.3047, 0.5988]]}}, "notes_on_the_results": {"notes": ["DFT reaches this structure both by itself and after a learned potential has taken the relaxation's first steps. No distortion of lower symmetry was looked for, except any that an order of spins or orbitals brings, so the crystal may be unstable against one.", "Another structure of this formula, one from Alexandria in space group Ibam, lies 6 meV per atom below the crystal. That structure has a formation energy of −0.399 eV per atom and 33.8 Å³ per atom, and is listed with 14 atoms in its primitive cell. On its own mesh of k-points, that structure's gap is zero in r²SCAN.", "The La₃In in the mixture lies 6 meV per atom below a measured form, which is in space group Pm-3m (COD 1538828).", "No lower state came from starting with parallel or opposed spins. The first, coarse run had moments, which died in the relaxation."]}, "run_times": {"relaxation_and_ground_state": ["The learned potential PET-MAD, first guess at the structure, which DFT may not use (14 atoms): 11 s on 4 vCPUs (AMD EPYC).", "r²SCAN single point, 3 runs (14 atoms): from 14 s (72 k-points, light settings) to 1.7 min (24 k-points, spin-polarised) on 4 vCPUs, summing to 2.8 min.", "r²SCAN single point, 16 runs (14 atoms): from 17 s to 2.0 min (both of those: 72 k-points, spin-polarised, light settings) on 16 vCPUs, summing to 9.0 min.", "r²SCAN relaxation, 3 runs (14 atoms): from 20 s (36 k-points, 5 steps) to 4.5 min (96 k-points, spin-polarised, 8 steps) on 16 vCPUs, summing to 7.0 min.", "r²SCAN single point with band energies (14 atoms, 120 k-points, bands at 157 k-points): 71 s on 16 vCPUs (Intel Xeon).", "Together these used 4.8 vCPU-hours."]}}